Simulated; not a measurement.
{"formula": "KSbSe2", "space_group": "P-1", "property": "an insulator's gap by self-consistent GW, with excitons in the screening", "method": {"name": "QSGW with the vertex, starting from the crystal as relaxed in r²SCAN+rVV10", "program": "VASP 6.6.1; our DFT code", "as_run": ["QSGW with the vertex, by VASP on top of our DFT code's G₀W₀, on the structure that r²SCAN+rVV10 relaxed in our DFT code, without spin–orbit coupling or phonons. Starting from HSE06, the levels and orbitals are iterated in both G and the screening, first plainly and then with the attraction between electrons and holes in the screening."], "by_quantity": ["band gap, least direct gap: QSGW with the vertex"], "in_general": "Quasiparticle self-consistent GW, with a vertex that adds the attraction between electrons and holes to its screening, and so removes most of plain QSGW's excess. A like method missed measured gaps by 0.3 eV on average over 101 crystals (Großmann and colleagues, 2025). Spin–orbit coupling and phonons, which both narrow gaps, are left out. Our DFT code calculates the first step and VASP the further cycles. Our own scripts extrapolate the first step in plane waves and k-points, add the cycles' change, corrected for their coarse mesh, and interpolate onto denser bands.", "caveats": ["The vertex's step is from 2 k-points, with 48 filled bands and 104 empty ones. The numerical error is about ±0.19 eV, its largest part from the vertex's bands and cycles."]}, "notes": ["QSGW with the vertex, by VASP on top of our DFT code's G₀W₀, on the structure that r²SCAN+rVV10 relaxed in our DFT code, without spin–orbit coupling or phonons. Starting from HSE06, the levels and orbitals are iterated in both G and the screening, first plainly and then with the attraction between electrons and holes in the screening.", "The attraction between electrons and holes makes the electrons screen more strongly, and that is what narrows the gap."], "structure": {"cell": {"a": 6.435, "b": 6.435, "c": 12.427, "alpha": 99.34, "beta": 99.13, "gamma": 103.32}, "sites": [["K", "2i", 0.063, 0.3236, 0.1538], ["K", "2i", 0.4125, 0.7244, 0.5868], ["Sb", "2i", 0.0772, 0.1989, 0.65], ["Sb", "2i", 0.4897, 0.7742, 0.087], ["Se", "2i", 0.0681, 0.216, 0.4066], ["Se", "2i", 0.1009, 0.2142, 0.8796], ["Se", "2i", 0.4757, 0.8155, 0.8628], ["Se", "2i", 0.493, 0.2524, 0.6753]], "relaxed_in": "r²SCAN+rVV10", "starting_structure": "a measured one from the Crystallography Open Database"}, "values": {"band_gap_by_QSGW_with_the_vertex_in_eV": 2.59, "least_direct_gap_by_QSGW_with_the_vertex_in_eV": 2.61}, "notes_on_the_results": {"notes": ["Band gap by QSGW with the vertex: 2.59 eV, indirect, from the zone-boundary point k = (0.5, −0.5, 0) to the zone-boundary point k = (0.5, 0, −0.5). The least direct gap is 2.61 eV, at the zone-boundary point k = (0.5, −0.5, 0). Other k-points, in another valley or along a flat band, lie so near an edge in energy that whether the gap is direct is too close to tell. Taken at face value, the valence band is 0.03 eV lower at the zone-boundary point k = (0, 0.5, 0) than at the zone-boundary point k = (0.5, −0.5, 0), and the conduction band is about as high at a point near k = (−0.48, 0.43, 0.18) as at the zone-boundary point k = (0.5, 0, −0.5). Here k is in the reciprocal axes of the conventional cell.", "Between the two edge states HSE06 gives a gap of 2.12 eV, one step of GW from it gives 2.65, QSGW gives 2.88 and QSGW with the vertex gives 2.59.", "Spin–orbit coupling narrows r²SCAN's gap by 0.04 eV, which isn't included."], "on_the_method": {"uncertainty_of_the_calculation": {"band gap": "0.19 eV"}}}, "run_times": {"this_calculation": ["Our DFT code, G₀W₀@HSE06 quasiparticle energies with their ground state (16 atoms, 4 k-points, 1,210 bands, 100 eV screening cutoff): 50 s on 16 vCPUs (AMD EPYC).", "Our DFT code, G₀W₀@HSE06 quasiparticle energies with their ground state (16 atoms, 12 k-points, 1,210 bands, 100 eV screening cutoff): 41 s on 60 vCPUs (AMD EPYC).", "Our DFT code, G₀W₀@r²SCAN quasiparticle energies with their ground state, 2 runs (16 atoms, 2 k-points): 51 s (1,210 bands, 100 eV screening cutoff) and 85 s (1,306 bands, 105 eV screening cutoff) on 4 vCPUs (Intel Xeon).", "Our DFT code, G₀W₀@r²SCAN quasiparticle energies with their ground state (16 atoms, 2 k-points, 2,452 bands, 165 eV screening cutoff): 30 s on 16 vCPUs (AMD EPYC).", "Our DFT code, G₀W₀@r²SCAN quasiparticle energies with their ground state (16 atoms, 2 k-points, 4,729 bands, 260 eV screening cutoff): 56 s on 60 vCPUs (AMD EPYC).", "Our DFT code, r²SCAN+rVV10 single point with band energies (16 atoms, 24 k-points, bands at 6 k-points): 9 s on 16 vCPUs (Intel Xeon).", "Our DFT code, r²SCAN single point, 2 runs (16 atoms): 10 s (24 k-points) and 1.7 min (100 k-points) on 4 vCPUs (Intel Xeon).", "Our DFT code, r²SCAN single point with band energies, 2 runs (16 atoms, 24 k-points): 18 s (bands at 90 k-points) and 21 s (bands at 108 k-points) on 16 vCPUs (Intel Xeon).", "Our DFT code, r²SCAN single point with band energies, 2 runs (16 atoms, 24 k-points): 19 s (bands at 4 k-points) and 48 s (bands at 45 k-points) on 4 vCPUs (Intel Xeon Platinum 8488C).", "Our DFT code, r²SCAN+SOC single point with band energies (16 atoms, 24 k-points, with a search for the band edges over many further k-points): 4.0 min on 16 vCPUs (Intel Xeon)."]}}